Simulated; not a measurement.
{"formula": "Ti4CrCo10Ge5", "space_group": "R-3m", "property": "electric field gradients and quadrupole couplings", "method": {"name": "r²SCAN", "program": "dft", "known_error": "In our tests on 74 crystals, none a known magnet or with a U, 83 quadrupole couplings lay typically 10% from the measured ones, but small ones can be far off, and in four salts with nearly degenerate d orbitals Fe's Mössbauer splittings were mostly 1.6 to 3 times too large."}, "notes": ["The gradients are for atoms at rest. Vzz is the tensor's principal value of largest size. A coupling is the size of eQVzz/h, for the isotope's tabulated quadrupole moment Q (Stone, IAEA, INDC(NDS)-0833, 2021). A site's number counts its element's sites in the structure's order.", "The gradients are those of the magnetic state, whose order, uneven filling of the orbitals or slight distortion can give a site a gradient or an asymmetry that the structure's symmetry forbids. Where it makes a site's atoms differ, the largest is given. An NQR line leaves out the hyperfine field of that order, which would split it.", "The remaining notes are on the crystal's structure and ground state.", "r²SCAN can give a metal moments that are too large, or that the real one lacks, and can choose the wrong order."], "caution": "Some of these results are doubtful; see the notes after them.", "values": {"sites": {"Ti1": {"Vzz_1e21_V_per_m2": 0.01}, "Ti2": {"Vzz_1e21_V_per_m2": 0.18, "asymmetry": 0.0, "isotope": "49Ti", "quadrupole_coupling_size_MHz": 1.1, "highest_NQR_line_MHz": 0.236}, "Cr": {"Vzz_1e21_V_per_m2": 0.16, "asymmetry": 0.0, "isotope": "53Cr", "quadrupole_coupling_size_MHz": 0.573, "highest_NQR_line_MHz": 0.287}, "Co1": {"Vzz_1e21_V_per_m2": -0.86, "asymmetry": 0.0, "Vzz_axis": "along c (along its bonds to Cr and Ge)", "isotope": "59Co", "quadrupole_coupling_size_MHz": 8.77, "highest_NQR_line_MHz": 1.88}, "Co2": {"Vzz_1e21_V_per_m2": 0.13, "asymmetry": 0.0, "Vzz_axis": "along c (along its bonds to Ge and Ti)", "isotope": "59Co", "quadrupole_coupling_size_MHz": 1.31, "highest_NQR_line_MHz": 0.281}, "Co3": {"Vzz_1e21_V_per_m2": 0.05, "asymmetry": 0.0, "Vzz_axis": "along c (along its bonds to Ge and Ti)", "isotope": "59Co", "quadrupole_coupling_size_MHz": 0.502, "highest_NQR_line_MHz": 0.107}, "Co4": {"Vzz_1e21_V_per_m2": 0.96, "asymmetry": 0.0, "Vzz_axis": "along c (along its bonds to Ge and Ti)", "isotope": "59Co", "quadrupole_coupling_size_MHz": 9.79, "highest_NQR_line_MHz": 2.1}, "Co5": {"Vzz_1e21_V_per_m2": 0.0}, "Ge1": {"Vzz_1e21_V_per_m2": 0.12, "asymmetry": 0.0, "isotope": "73Ge", "quadrupole_coupling_size_MHz": 0.564, "highest_NQR_line_MHz": 0.094}, "Ge2": {"Vzz_1e21_V_per_m2": 0.08, "asymmetry": 0.0, "isotope": "73Ge", "quadrupole_coupling_size_MHz": 0.361, "highest_NQR_line_MHz": 0.06}, "Ge3": {"Vzz_1e21_V_per_m2": 0.02}}}, "structure": {"cell": {"a": 4.089, "c": 50.053}, "sites": [["Ti", "6c", 0, 0, 0.2002], ["Ti", "6c", 0, 0, 0.3993], ["Cr", "3a", 0, 0, 0], ["Co", "6c", 0, 0, 0.0498], ["Co", "6c", 0, 0, 0.1499], ["Co", "6c", 0, 0, 0.2504], ["Co", "6c", 0, 0, 0.3501], ["Co", "6c", 0, 0, 0.4498], ["Ge", "3b", 0, 0, 0.5], ["Ge", "6c", 0, 0, 0.0995], ["Ge", "6c", 0, 0, 0.301]], "relaxed_in": "r²SCAN", "starting_structure": "a guess, made by putting other elements into another crystal's structure, and relaxing or resizing it with learned potentials"}, "ground_state": {"method": "r²SCAN", "program": "dft", "energy_above_hull_meV_per_atom": 0, "magnetic_order": "ferromagnetic"}, "notes_on_the_results": {"notes": ["At Co3, a coarser mesh of k-points changes the gradient by 26%.", "By Löwdin's projections, Co1's d orbitals hold 7.94 electrons, and dxy + dx²−y² − (dxz + dyz)/2 − dz² is 0.00, with z along the axis of Vzz; Co2's d orbitals hold 7.93 electrons, and dxy + dx²−y² − (dxz + dyz)/2 − dz² is 0.00, with z along the axis of Vzz; Co4's d orbitals hold 7.94 electrons, and dxy + dx²−y² − (dxz + dyz)/2 − dz² is 0.00, with z along the axis of Vzz. These counts move charge from anions to cations, so they compare only between sites with like neighbours, and to about 0.03 electron. A positive imbalance makes Vzz more positive, but uneven p orbitals, which aren't counted, often outweigh it.", "At Co5, Vzz is under 0.005 in size, and is counted as zero.", "At Ti1, Ti2, Cr, Ge1, Ge2 and Ge3, a coarser mesh of k-points may change the gradient by up to a quarter, or by 0.04 × 10²¹ V/m² where it is small.", "At Ti1 the asymmetry comes out as 0.00, and 49Ti's coupling and highest NQR line as 0.082 and 0.018 MHz. Only Vzz is given as a value, and it shows only that the gradient is near zero, since in a metal so small a one may be mostly the k-mesh's noise.", "At Ge3 the asymmetry comes out as 0.00, and 73Ge's coupling and highest NQR line as 0.089 and 0.015 MHz. Only Vzz is given as a value, and it shows only that the gradient is near zero, since in a metal so small a one may be mostly the k-mesh's noise."]}, "run_times": {"this_property": ["r²SCAN single point with electric field gradients, 2 runs (20 atoms, spin-polarised): 57 s (400 k-points) and 1.9 min (1,024 k-points) on 16 vCPUs (AMD EPYC).", "r²SCAN single point (20 atoms, 1,024 k-points, spin-polarised): 2.4 min on 16 vCPUs (AMD EPYC).", "Together these used 84 vCPU-minutes."]}}